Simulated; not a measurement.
{"formula": "Pb5(PO4)3Cl", "space_group": "P6_3/m", "property": "relaxed structure and ground state", "method": {"name": "r²SCANh", "program": "dft", "in_general": "The crystal is relaxed with density functional theory in a plane-wave PAW code, using r²SCANh, a hybrid of r²SCAN with a tenth of exact exchange, with spin. DFT starts from a learned potential's guess (PET-MAD or PET-OMat) where that lies near the starting structure, and from the starting structure too where the guess goes far. A few collinear magnetic orders are tried wherever a moment survives, and the relaxation keeps the starting symmetry unless such an order lowers it. All this is at 0 K, for perfectly ordered crystals, without zero-point energy, spin–orbit coupling, a Hubbard U or long-range dispersion forces. Here r²SCAN relaxes each crystal first and searches its magnetic orders. r²SCANh then relaxes it again on a coarser k-mesh, and its energy is corrected to the usual mesh by the change that r²SCAN shows between the two. That leaves an error of about 2 meV per atom in an insulator, and up to 20 in a metal. Where both functionals give a crystal no moments and a gap of over 0.15 eV, and r²SCAN shows that the coarser mesh displaces its structure, that is corrected in the same way.", "caveats": ["Spin–orbit coupling, which is left out, may narrow this gap. In our tests on 186 insulators with lead, pooled over methods from PBE and r²SCAN to hybrids and G₀W₀, it took 0.3 eV off the gap in the median, and up to 1.4."]}, "structure": {"cell": {"a": 10.031, "c": 7.303}, "sites": [["Pb", "4f", "1/3", "2/3", 0.0058], ["Pb", "6h", 0.258, 0.0125, 0.25], ["P", "6h", 0.4115, 0.3784, 0.25], ["O", "6h", 0.141, 0.6532, 0.25], ["O", "6h", 0.5282, 0.1192, 0.25], ["O", "12i", 0.0884, 0.3615, 0.5802], ["Cl", "2b", 0, 0, 0]], "relaxed_in": "r²SCANh", "starting_structure": "a measured one from the Crystallography Open Database", "before_relaxation": {"space_group": "P6_3/m", "cell": {"a": 10.002, "c": 7.341}, "sites": [["Pb", "4f", "1/3", "2/3", 0.0048], ["Pb", "6h", 0.2547, 0.006, 0.25], ["P", "6h", 0.4104, 0.3785, 0.25], ["O", "6h", 0.1437, 0.6554, 0.25], ["O", "6h", 0.5248, 0.1154, 0.25], ["O", "12i", 0.0866, 0.3616, 0.5802], ["Cl", "2b", 0, 0, 0]]}}, "values": {"volume_Å3_per_atom": 15.15, "density_g_per_cm3": 7.08, "formation_energy_eV_per_atom": -2.049, "band_gap_eV": 4.54, "least_direct_gap_eV": 4.78, "magnetic_order": "none"}, "measured": ["Measured at an unlisted temperature: a = 10.002 Å and c = 7.341 Å (Mills et al., American Mineralogist 97, 415, 2012; COD 9016900). The relaxed volume is 0.1% larger. In the measured cell, the relaxed fractional coordinates put every atom within 0.06 Å of its measured place."], "notes_on_the_results": {"notes": ["Relaxed Pb₅(PO₄)₃Cl: space group P6_3/m, 42 atoms in the primitive cell, 15.15 Å³ per atom, 7.08 g/cm³", "Neighbours: Pb1 has 9 O (3 at 2.58, 3 at 2.66 and 3 at 2.88 Å). Pb2 has 5 O (1 at 2.36, 2 at 2.60 and 2 at 2.65 Å) and 2 Cl at 3.12 Å [1 more O at 3.18 Å]. P has 4 O (1 at 1.53, 2 at 1.54 and 1 at 1.56 Å). O1 has 1 P at 1.53 Å and 2 Pb at 2.58 Å. O2 has 1 P at 1.56 Å and 3 Pb (1 at 2.36 and 2 at 2.66 Å). O3 has 1 P at 1.54 Å and 3 Pb (1 at 2.60, 1 at 2.65 and 1 at 2.88 Å). Cl has 6 Pb at 3.12 Å. The shortest Pb–P distance is 3.19 Å and Pb–Pb 3.57 Å.", "Formation energy: −2.049 eV per atom, from fcc Pb (space group Fm-3m), black P (space group Cmce; measured enthalpies usually start from red P or else from white P, which lies higher), O₂ molecules and Cl₂ molecules.", "Magnetism: no moments.", "r²SCAN had relaxed the crystal to 15.20 Å³ per atom.", "Band gap (r²SCANh): 4.54 eV, indirect, from a point near k = (0, 0, 0.39) to Γ. The least direct gap is 4.78 eV, at a point near k = (0, 0, 0.11). Spin–orbit coupling, which is left out, may narrow this gap. In our tests on 186 insulators with lead, pooled over methods from PBE and r²SCAN to hybrids and G₀W₀, it took 0.3 eV off the gap in the median, and up to 1.4. On this structure r²SCAN's gap is 3.84 eV, and its least direct gap is 4.06 eV. Here k is in the reciprocal axes of the conventional cell."]}, "run_times": {"this_calculation": ["The learned potential PET-MAD, first guess at the structure, which DFT may not use (42 atoms): 20 s on 4 vCPUs (AMD EPYC).", "r²SCAN single point, 2 runs (42 atoms): 13 s (80 k-points) and 25 s (36 k-points, spin-polarised) on 16 vCPUs.", "r²SCAN single point (42 atoms, 12 k-points): 10 s on 4 vCPUs (AMD EPYC).", "r²SCAN relaxation, 2 runs (42 atoms): 14 s (80 k-points, 2 steps) and 24 s (36 k-points, 6 steps) on 16 vCPUs.", "r²SCANh relaxation (42 atoms, 12 k-points, 5 steps): 96 s on 16 vCPUs (Intel Xeon).", "r²SCAN single point with band energies, 2 runs (42 atoms, 36 k-points): 15 s (bands at 15 k-points) and 23 s (bands at 29 k-points) on 16 vCPUs.", "r²SCANh single point with band energies (42 atoms, 12 k-points, bands at 2 k-points): 50 s on 16 vCPUs (Intel Xeon).", "Together these used 71 vCPU-minutes."]}}